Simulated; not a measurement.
{"formula": "Sr7CaN3", "space_group": "P3m1", "property": "electric field gradients and quadrupole couplings", "method": {"name": "r²SCAN+rVV10", "program": "dft", "known_error": "These runs use the DFT code's usual PAW data, as the ground state did."}, "notes": ["The gradients are for atoms at rest. Vzz is the tensor's principal value of largest size. A coupling is the size of eQVzz/h, for the isotope's tabulated quadrupole moment Q (Stone, IAEA, INDC(NDS)-0833, 2021). A site's number counts its element's sites in the structure's order.", "The gradients are those of the magnetic state, whose order, uneven filling of the orbitals or slight distortion can give a site a gradient or an asymmetry that the structure's symmetry forbids. Where it makes a site's atoms differ, the largest is given. An NQR line leaves out the hyperfine field of that order, which would split it."], "caution": "Some of these results are doubtful; see the notes after them.", "structure": {"cell": {"a": 7.711, "c": 6.765}, "sites": [["Sr", "1a", 0, 0, 0], ["Sr", "3d", 0.4893, 0.5107, 0.0107], ["Sr", "3d", 0.8433, 0.1567, 0.5799], ["Ca", "1b", "1/3", "2/3", 0.6117], ["N", "3d", 0.1699, 0.8301, 0.7936]], "relaxed_in": "r²SCAN+rVV10", "starting_structure": "a calculated one from the Alexandria database"}, "values": {"sites": {"Sr1": {"Vzz_1e21_V_per_m2": -1.55, "asymmetry": 0.0, "isotope": "87Sr", "quadrupole_coupling_size_MHz": 11.4, "highest_NQR_line_MHz": 1.91}, "Sr2": {"Vzz_1e21_V_per_m2": 9.29, "asymmetry": 0.25, "isotope": "87Sr", "quadrupole_coupling_size_MHz": 68.5, "highest_NQR_line_MHz": 11.4}, "Sr3": {"Vzz_1e21_V_per_m2": 9.12, "asymmetry": 0.06, "isotope": "87Sr", "quadrupole_coupling_size_MHz": 67.2, "highest_NQR_line_MHz": 11.2}, "Ca": {"Vzz_1e21_V_per_m2": 0.9, "asymmetry": 0.0, "isotope": "43Ca", "quadrupole_coupling_size_MHz": 0.888, "highest_NQR_line_MHz": 0.19}, "N": {"Vzz_1e21_V_per_m2": -0.46, "asymmetry": 0.93, "Vzz_axis": "at 51° to its shortest bond (to Ca)", "isotope": "14N", "quadrupole_coupling_size_MHz": 0.227, "highest_NQR_line_MHz": 0.223}}}, "ground_state": {"method": "r²SCAN+rVV10", "program": "dft", "energy_above_hull_meV_per_atom": 40, "magnetic_order": "ferromagnetic", "kind_of_order_is_decided_in_this_method": false}, "notes_on_the_results": {"notes": ["At Sr1, Sr2, Sr3 and Ca, a coarser mesh of k-points may change the gradient by up to a quarter, or by 0.04 × 10²¹ V/m² where it is small.", "Where the asymmetry is near 1, Vzz's sign and axis say little.", "The remaining notes are on the crystal's structure and ground state.", "The magnetic order is undecided, since no order with opposed spins was tried. DFT often gives a metal weak moments that the real one lacks, so this one's may not be real."]}, "run_times": {"this_property": ["r²SCAN+rVV10 single point with electric field gradients (11 atoms, 750 k-points, spin-polarised): 8.6 min on 4 vCPUs (Intel Xeon).", "r²SCAN+rVV10 single point with electric field gradients on a coarser k-mesh as a check (11 atoms, 384 k-points, spin-polarised): 6.0 min on 4 vCPUs (Intel Xeon).", "Together these used 58 vCPU-minutes."]}}